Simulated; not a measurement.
{"formula": "Ba4La3F17", "space_group": "P1", "property": "point defect", "of": {"defect": "Mg on La's site", "site": ["La", "1a", 0.3387, 0.2129, 0.9074]}, "method": {"name": "DD-RSH-CAM supercell at one k-point, with the atoms held where r²SCAN left them after a search in PBEsol, and corrected for its size", "program": "VASP 6.6.1, with our DFT code for the band gap and the permittivities, and pydefect 0.10.1 for the correction", "known_error": "Four deep acceptors' levels were 0.4 to 1.2 eV deeper than measured."}, "notes": ["This Mg has no valence electron left to give once the defect's charge is −1, so at +1 the further holes are on the host's atoms. Only the nearest neighbours are listed, so longer bonds may be left out.", "The remaining notes are on the crystal's structure and ground state.", "The gap of a halide in r²SCAN is typically 25 to 35% too narrow, by our tests."], "caution": "Some of these results are doubtful; see the notes after them.", "values": {"host_band_gap_eV": 11.53, "stable_charges": [1, 0, -1], "transition_levels": [{"charges": "+1/0", "above_valence_band_eV": 1.59, "below_conduction_band_eV": 9.94}, {"charges": "0/-1", "above_valence_band_eV": 3.29, "below_conduction_band_eV": 8.25}]}, "structure": {"cell": {"a": 9.575, "b": 9.58, "c": 9.618, "alpha": 73.19, "beta": 72.69, "gamma": 72.92}, "sites": [["Ba", "1a", 0, 0, 0], ["Ba", "1a", 0.0385, 0.6337, 0.7905], ["Ba", "1a", 0.4296, 0.8388, 0.6953], ["Ba", "1a", 0.4717, 0.473, 0.4725], ["Ba", "1a", 0.6248, 0.7884, 0.0478], ["Ba", "1a", 0.6755, 0.4254, 0.8497], ["Ba", "1a", 0.7802, 0.0441, 0.6344], ["Ba", "1a", 0.8422, 0.6804, 0.425], ["La", "1a", 0.1157, 0.2763, 0.5822], ["La", "1a", 0.1969, 0.8938, 0.3498], ["La", "1a", 0.2624, 0.5638, 0.1227], ["La", "1a", 0.3387, 0.2129, 0.9074], ["La", "1a", 0.5791, 0.1249, 0.2713], ["La", "1a", 0.9097, 0.3534, 0.1942], ["F", "1a", 0.0092, 0.5758, 0.116], ["F", "1a", 0.0648, 0.2899, 0.9604], ["F", "1a", 0.0849, 0.7787, 0.2252], ["F", "1a", 0.1178, 0.0472, 0.5296], ["F", "1a", 0.1815, 0.4914, 0.3946], ["F", "1a", 0.1888, 0.762, 0.9057], ["F", "1a", 0.2053, 0.3045, 0.1642], ["F", "1a", 0.2261, 0.0891, 0.7778], ["F", "1a", 0.2441, 0.3903, 0.6911], ["F", "1a", 0.2735, 0.992, 0.0828], ["F", "1a", 0.2805, 0.7198, 0.5664], ["F", "1a", 0.3502, 0.4618, 0.9009], ["F", "1a", 0.3792, 0.6889, 0.2481], ["F", "1a", 0.3842, 0.199, 0.4781], ["F", "1a", 0.4348, 0.9413, 0.3254], ["F", "1a", 0.4749, 0.6575, 0.9536], ["F", "1a", 0.4844, 0.3915, 0.19], ["F", "1a", 0.518, -0.0018, 0.8255], ["F", "1a", 0.541, 0.149, 0.03], ["F", "1a", 0.5613, 0.2816, 0.7122], ["F", "1a", 0.5984, 0.5975, 0.5995], ["F", "1a", 0.6526, 0.9442, 0.4826], ["F", "1a", 0.6977, 0.2483, 0.3842], ["F", "1a", 0.7101, 0.566, 0.2821], ["F", "1a", 0.7242, 0.748, 0.7438], ["F", "1a", 0.7579, 0.9072, 0.1907], ["F", "1a", 0.7814, 0.2275, 0.0888], ["F", "1a", 0.8076, 0.5287, 0.9924], ["F", "1a", 0.8703, 0.8792, 0.8751], ["F", "1a", 0.8996, 0.1917, 0.7596], ["F", "1a", 0.9351, 0.4864, 0.6631], ["F", "1a", 0.9318, 0.3595, 0.4335], ["F", "1a", 0.9867, 0.0822, 0.2741], ["F", "1a", 0.9857, 0.8138, 0.5294]], "relaxed_in": "r²SCAN", "starting_structure": "a guess, made by putting other elements into another crystal's structure, and relaxing or resizing it with learned potentials"}, "ground_state": {"method": "r²SCAN", "program": "our DFT code", "energy_above_hull_meV_per_atom": 0, "magnetic_order": "none"}, "notes_on_the_results": {"notes": ["Charges from +1 to −1 were calculated, in a supercell of 48 atoms whose images lie 9.6 Å apart. There, at one mean-value k-point, away from Γ, VASP relaxed twelve defect structures with PBEsol, and then, with r²SCAN, the best at each charge that the defect held. A relaxation stops, often at its first step in the second functional, once it is predicted to gain under 4 meV more in the first or 8 meV in the second, and that gain is counted. One that runs out of steps may have up to 50 meV left. The size correction (after Kumagai and Oba) uses a static permittivity of 13.8 to 17.8 by axis. Of three sites it is on the one that is lowest at a charge of −1, by 0.10 and 0.16 eV in PBEsol. Its other charges were started only there, and on another site its levels may differ. Of the six sites that La has, only three were calculated.", "VASP then ran DD-RSH-CAM on three of the defect's structures and on the perfect cell, with the atoms held. Those are the states that were stable in r²SCAN or might become so, and the hybrid hasn't tested any other charge. The valence-band top is the perfect cell's highest level, moved by r²SCAN's step from its k-point to the true top, and the gap of 11.5 eV is DD-RSH-CAM's by our DFT code. DD-RSH-CAM's share of exact exchange falls from 100% at short range to 40% at long range, which is the inverse of the crystal's electronic permittivity, and is half way between at 0.3 Å.", "As the Fermi level rises through the gap, the defect's charge goes from +1 to 0, then −1. (+1/0) lies 1.59 eV above the valence-band top and 9.94 eV below the conduction-band bottom. (0/−1) lies 3.29 eV above the valence-band top and 8.25 eV below the conduction-band bottom.", "Counting from the valence-band top, the study from r²SCAN's energies, in HSE06's gap of 8.3 eV, has (+1/0) at 0.36 eV; (0/−1) at 1.00 eV. That puts (+1/0) 7.91 eV and (0/−1) 7.28 eV below HSE06's conduction-band bottom.", "At a charge of −1, it has 6 F at 2.02 to 2.24 Å, where La had 9 F at 2.40 to 2.69 Å (of which 3 F are now 3.01 to 3.88 Å away), and lies 0.4 Å off the site, and one F atom has moved 1.0 Å away from the defect's site. At a charge of 0, with one unpaired electron and 98% of the atoms' spin on two F, it has 6 F at 1.95 to 2.12 Å, where La had 9 F at 2.40 to 2.69 Å (of which 3 F are now 3.13 to 3.73 Å away), and lies 0.5 Å off the site, and 2 F atoms have moved 0.9 to 1.0 Å off their sites. At a charge of +1, it has 6 F at 1.94 to 2.50 Å, where La had 9 F at 2.40 to 2.69 Å (of which 3 F are now 2.76 to 3.73 Å away), and lies 0.5 Å off the site, and one F atom has moved 2.2 Å towards the defect's site, and two F have formed a bond of 1.66 Å.", "At a charge of +1, DD-RSH-CAM leaves a force of 2.6 eV/Å, net of any in the perfect cell, on an atom, so that state might gain up to some tenths of an eV by relaxing.", "Much of the conduction-band bottom lies on La, whose 4f levels r²SCAN misplaces, so the defect's levels are less sure than usual.", "In the study in r²SCAN, the last hole at a charge of +1 is bound hardly more deeply, if at all, than one that traps itself in the perfect crystal, which gains 1.97 eV with its self-interaction avoided. So it may belong or pass to the host, and that charge may not be stable. In our tests on seven alkali halides, DD-RSH-CAM's gap was within 0.45 eV of the measured one in five, and 0.8 and 1.3 eV too wide in the two fluorides. So this gap may be too wide, and levels may lie nearer one edge or both than is given."]}, "run_times": {"this_property": ["Our DFT code, r²SCAN DFPT permittivity and Born charges with their ground state (48 atoms, 12 k-points, further k-points of its own for the field's response): 83 s on 16 vCPUs (Intel Xeon).", "Our DFT code, RPA@r²SCAN dielectric matrix at one q-point with its ground state (48 atoms, 1 k-point, 3,275 empty bands, 100 eV screening cutoff): 1.8 min on 16 vCPUs (AMD EPYC).", "Our DFT code, DD-RSH-CAM single point (48 atoms, 8 k-points): 9.0 min on 32 vCPUs (Intel Xeon).", "Our DFT code, DD-RSH-CAM's screened stand-in single point with band energies (48 atoms, 8 k-points, bands at 1 k-point): 4.5 min on 32 vCPUs (AMD EPYC).", "Our DFT code, r²SCAN single point (48 atoms, 12 k-points): 8 s on 16 vCPUs (AMD EPYC).", "Our DFT code, HSE06 single point with band energies (48 atoms, 8 k-points, bands at 1 k-point): 7.0 min on 32 vCPUs (Intel Xeon).", "Our DFT code, r²SCAN single point with band energies (48 atoms, 3×3×3 k-mesh, bands at 4 k-points): 21 s on 16 vCPUs (Intel Xeon).", "Our DFT code, r²SCAN DFPT Γ-point phonons, permittivity and Born charges with their ground state (48 atoms, 12 k-points, further k-points of its own for the field's response): 6.0 min on 16 vCPUs (Intel Xeon).", "pydefect, finite-size charge corrections, 13 runs: 1 to 3 s each on 4 vCPUs (AMD EPYC), summing to 33 s.", "Its runs, timed or not, include those on the perfect crystal, and the semilocal search for the defect's structures."]}}